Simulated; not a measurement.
{"formula": "Sr2AgO2Cl", "space_group": "R-3m", "property": "refractive index and optical absorption", "method": {"name": "r²SCAN by independent particles, moved to HSE06's gap, without excitons, local fields, phonons or spin–orbit coupling", "program": "dft", "known_error": "In our tests on 54 crystals with direct gaps over 1.2 eV, it missed the refractive index measured below the gap by 3% on average, while Abbe numbers were about a quarter too high, and absorption near the edge was often only half the measured."}, "notes": ["Coordinates of k are in the reciprocal axes of the conventional cell.", "The remaining notes are on the crystal's structure and ground state.", "r²SCAN puts Cu's and Ag's filled d levels too high, so such a compound's gap is typically 0.8 to 1.5 eV too narrow, and can close."], "structure": {"cell": {"a": 3.98, "c": 29.077}, "sites": [["Ag", "3a", 0, 0, 0], ["Sr", "6c", 0, 0, 0.2401], ["O", "6c", 0, 0, 0.07], ["Cl", "3b", 0, 0, 0.5]], "relaxed_in": "r²SCAN", "starting_structure": "a calculated one, made by putting other elements into a structure from the Materials Project or the Crystallography Open Database and relaxing it with the learned potential PET-OMat"}, "values": {"refractive_index_at_long_wavelengths": 1.86, "electronic_permittivity": 3.47, "refractive_index_at_589_nm": 1.92, "refractive_index_at_589_nm_by_polarisation": {"across c": 1.93, "along c": 1.9}, "birefringence_at_long_wavelengths": 0.021, "birefringence_at_589_nm": 0.032, "abbe_number": 21, "onset_of_direct_absorption_at_1_per_μm_eV": 4.43, "onset_above_band_gap_eV": 0.21, "onset_of_direct_absorption_at_10_per_μm_eV": 4.48, "direct_absorption_at_589_nm_per_μm": 0, "efficiency_of_an_ideal_solar_cell_0.5_μm_thick_by_direct_absorption_percent": 0.0}, "ground_state": {"method": "r²SCAN", "program": "dft", "energy_above_hull_meV_per_atom": 0, "magnetic_order": "none"}, "notes_on_the_results": {"notes": ["Every transition is moved up by 0.87 eV, which makes the least direct gap 4.41 eV, as in HSE06. The band gap in HSE06 is 4.21 eV, and without phonons nothing is absorbed between the two.", "The transition across r²SCAN's least direct gap, at the zone-boundary point k = (0.5, 0, 0.5), is weak: its Kane energy 2|p|²/m is 0.04 eV, as a mean over polarisations (0.06 across c and 0.00 along c). The first transition at that point whose mean Kane energy is 1 eV or more lies 0.04 eV higher. But absorption is strong just above that gap, so the transition across the least direct gap doesn't describe the edge.", "The polarisations' onsets lie close together: their spread, from where one reaches 1 per μm to where all do, is 0.03 eV.", "Up to 11 eV, the mean ε₂, smoothed by 0.1 eV, has 5 peaks, of which the lowest in energy and the most prominent are 5.3 at 5.0 eV, 3.8 at 6.2 eV, 3.8 at 9.4 eV and 3.4 at 10.7 eV.", "The onsets share the error of HSE06's gap. In our tests on crystals other than halides to which it gave 4 to 6 eV, HSE06 missed 14 measured band gaps by 0.4 eV on average, nearly always too narrow, and 28 edges of absorption by as much, either way."]}, "run_times": {"this_property": ["HSE06 single point with band energies (6 atoms, 49 k-points, bands at 5 k-points): 12 s on 16 vCPUs (Intel Xeon Platinum 8488C).", "r²SCAN single point with independent-particle optics (6 atoms, 121 k-points, 65 bands, k·p interpolation between the k-points): 22 s on 4 vCPUs (Intel Xeon).", "r²SCAN single point with independent-particle optics (6 atoms, 121 k-points, 1 k-point for the optics, 24 empty bands): 8 s on 4 vCPUs (Intel Xeon).", "Together these used 5.2 vCPU-minutes."]}}